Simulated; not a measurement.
{"formula": "YCu2In", "space_group": "Pmma", "property": "electric field gradients and quadrupole couplings", "method": {"name": "r²SCAN", "program": "dft", "known_error": "In our tests on 74 crystals, 83 quadrupole couplings of various elements lay typically 10% from the measured ones, and within 25% four times in five, though small ones can be far off."}, "notes": ["The gradients are for atoms at rest. Vzz is the tensor's principal value of largest size. A coupling is the size of eQVzz/h, for the isotope's tabulated quadrupole moment Q (Stone, IAEA, INDC(NDS)-0833, 2021). A site's number counts its element's sites in the structure's order.", "Spin–orbit coupling is left out, which can move the gradients at and beside In. In our tests it moved some heavy elements' by next to nothing, and Bi's in Bi₂Se₃ by over half."], "caution": "Some of these results are doubtful; see the notes after them.", "values": {"sites": {"Y": {"Vzz_1e21_V_per_m2": 2.66, "asymmetry": 0.56}, "Cu1": {"Vzz_1e21_V_per_m2": -3.6, "asymmetry": 0.99, "isotope": "63Cu", "quadrupole_coupling_size_MHz": 19.2, "highest_NQR_line_MHz": 11.1}, "Cu2": {"Vzz_1e21_V_per_m2": -3.1, "asymmetry": 0.93, "Vzz_axis": "along b", "isotope": "63Cu", "quadrupole_coupling_size_MHz": 16.5, "highest_NQR_line_MHz": 9.36}, "In": {"Vzz_1e21_V_per_m2": -6.68, "asymmetry": 0.24, "isotope": "115In", "quadrupole_coupling_size_MHz": 125, "highest_NQR_line_MHz": 20.7}}}, "structure": {"cell": {"a": 4.998, "b": 4.199, "c": 7.092}, "sites": [["Y", "2e", 0.25, 0, 0.2945], ["Cu", "2b", 0, 0.5, 0], ["Cu", "2e", 0.25, 0, 0.9024], ["In", "2f", 0.25, 0.5, 0.6525]], "relaxed_in": "r²SCAN", "starting_structure": "a calculated one from the Alexandria database"}, "ground_state": {"method": "r²SCAN", "program": "dft", "energy_above_hull_meV_per_atom": 36, "magnetic_order": "none"}, "notes_on_the_results": {"notes": ["By Löwdin's projections, Cu1's d orbitals hold 9.75 electrons, and dxy + dx²−y² − (dxz + dyz)/2 − dz² is 0.00, with z along the axis of Vzz; Cu2's d orbitals hold 9.72 electrons, and dxy + dx²−y² − (dxz + dyz)/2 − dz² is 0.00, with z along the axis of Vzz. These counts move charge from anions to cations, so they compare only between sites with like neighbours, and to about 0.03 electron. A positive imbalance makes Vzz more positive, but uneven p orbitals, which aren't counted, often outweigh it.", "At Y and In, a coarser mesh of k-points may change the gradient by up to a quarter, or by 0.04 × 10²¹ V/m² where it is small.", "Where the asymmetry is near 1, Vzz's sign and axis say little."]}, "run_times": {"this_property": ["r²SCAN single point with electric field gradients, 2 runs (8 atoms): 20 s (1,260 k-points) and 50 s (2,700 k-points) on 16 vCPUs (Intel Xeon).", "r²SCAN single point (8 atoms, 560 k-points): 65 s on 4 vCPUs (Intel Xeon).", "Together these used 23 vCPU-minutes."]}}